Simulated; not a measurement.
{"formula": "PrNi4B", "space_group": "P6/mmm", "property": "vacancy", "of": {"defect": "Ni vacancy", "site": ["Ni", "2c", "1/3", "2/3", 0], "charge": 0}, "method": {"name": "r²SCAN supercell, relaxed in a fixed cell", "program": "our DFT code", "known_error": "In 25 pure metals the vacancy's energy was 0.3 eV from the measured one on average and up to 1.1 eV off; no alloy or metallic compound was checked, and of magnetic compounds only two oxides, whose O vacancies were 0.3 and 0.9 eV too high."}, "notes": ["It is in a supercell of 96 atoms that repeats every 10.1 Å.", "The 4f electrons of Pr are held in the core, so their moments are left out, and their number can't change beside a vacancy.", "In the compound the chemical potential of Ni is at most its element's, and wherever it is lower, the vacancy costs less by as much.", "An element's sites are numbered in the order in which the structure lists them.", "The remaining notes are on the crystal's structure and ground state.", "Pr is calculated as trivalent, with its 4f electrons held in the core, so their moment and levels are left out. Its PAW file is pslibrary's, regenerated with an added f projector that was set by agreement with VASP."], "values": {"formation_energy_with_its_atom_put_in_its_element_eV": 0.96, "the_same_with_no_atom_moved_eV": 1.07, "element_as": "ferromagnetic fcc Ni (space group Fm-3m)", "change_of_net_moment_without_4f_moments_muB": 0.0}, "structure": {"cell": {"a": 5.056, "c": 6.917}, "sites": [["Pr", "1a", 0, 0, 0], ["Pr", "1b", 0, 0, 0.5], ["Ni", "2c", "1/3", "2/3", 0], ["Ni", "6i", 0.5, 0, 0.2938], ["B", "2d", "1/3", "2/3", 0.5]], "relaxed_in": "r²SCAN", "starting_structure": "a calculated one from the Materials Project"}, "ground_state": {"method": "r²SCAN", "program": "our DFT code", "energy_above_hull_meV_per_atom": 0, "magnetic_order_without_4f_moments": "none"}, "notes_on_the_results": {"notes": ["Of the sites that DFT relaxed, the cheapest is Ni1.", "Relaxing moves the nearest atoms: 9 Ni by 0.04 Å outwards on average; 3 Pr by 0.12 Å inwards.", "A learned potential (PET-OMat) gave DFT its first guesses, and found no other low minimum by pushing the atoms around this vacancy. Also relaxed: Ni2, 1.03 eV higher (its largest move is Pr's 0.12 Å). That comparison is only on the relaxation's coarser k-points."]}, "run_times": {"this_property": ["The learned potential PET-OMat, relaxations of a supercell with a vacancy (95 atoms, 2 defect positions): 53 s on 16 vCPUs (AMD EPYC).", "Our DFT code, r²SCAN relaxation in a fixed cell, 3 runs (18 k-points): from 40 s to 65 s (both of those: 95 atoms, 4 steps) on 16 vCPUs (AMD EPYC), summing to 2.5 min.", "Our DFT code, r²SCAN single point, 8 runs: from 6 s (12 atoms, 1,440 k-points) to 2.2 min (95 atoms, 180 k-points) on 16 vCPUs (AMD EPYC), summing to 8.8 min.", "Our DFT code, r²SCAN single point (12 atoms, 144 k-points): 6 s on 4 vCPUs (AMD EPYC).", "Together these used 3.2 vCPU-hours.", "Its runs, timed or not, include those on the perfect crystal, but not any shared ones behind its element's energy."]}}